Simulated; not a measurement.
{"formula": "LaY3", "space_group": "R-3m", "property": "relaxed structure and formation energy", "method": {"name": "r²SCAN", "program": "dft", "known_error": "On alloys and other crystals with few anions or none in our tests, it missed measured formation enthalpies by 0.05 eV per atom and volumes by 1.5% on average. Its competing phases and elements may have used any of our builds. Put on one zero, their energies agreed within 0.13 meV per atom in nine of ten, but about one magnetic run in fifty ended in another state."}, "notes": ["A learned potential took the relaxation's first steps, and DFT finished it. No distortion of lower symmetry was looked for, except any that an order of spins or orbitals brings, so the crystal may be unstable against one.", "The hull is built from a list of measured and predicted phases of these elements, in the same method. Most of those were relaxed by a learned potential and then loosely by DFT, which in a few left the potential's cell as it was.", "In our tests the cohesive energies of 22 transition metals missed by 0.4 eV per atom on average, and a compound carries its elements' errors in proportion.", "The states at the Fermi level are averaged over about 0.1 eV.", "A label such as La1 counts that element's sites, in the structure's order.", "The formation energy is relative to double hcp La and hcp Y (ferromagnetic in r²SCAN, unlike the real metal; the moments lower that metal by about 40 meV per Y atom).", "r²SCAN can give a metal moments that are too large, or that the real one lacks, and can choose the wrong order."], "caution": "Some of these results are doubtful; see the notes after them.", "values": {"formation_energy_eV_per_atom": 0.023, "energy_above_hull_meV_per_atom": 23, "cohesive_energy_eV_per_atom": 4.05, "band_gap_eV": 0.0, "states_at_fermi_level_per_eV_per_atom": 1.04, "unenhanced_sommerfeld_coefficient_mJ_per_K2_per_mol_of_atoms": 2.45, "density_g_per_cm3": 4.81, "volume_Å3_per_atom": 34.99, "magnetic_order": "antiferromagnetic", "kind_of_order_is_decided_in_this_method": true, "net_moment_μB_per_formula_unit": 0.0, "dimensions_of_bonding": 3, "is_polar": false, "nearest_neighbours_Å": {"Y–Y": 3.63, "La–Y": 3.65}, "neighbours": {"La1": "12 Y (6 at 3.65 and 6 at 3.69 Å) [cuboctahedron]", "La2": "12 Y (6 at 3.67 and 6 at 3.69 Å) [anticuboctahedron]", "Y1": "8 Y (4 at 3.63 and 4 at 3.69 Å) and 4 La (2 at 3.67 and 2 at 3.69 Å) [cuboctahedron]", "Y2": "8 Y at 3.63 to 3.73 Å and 4 La (1 at 3.65, 1 at 3.67 and 2 at 3.69 Å) [anticuboctahedron]"}, "lowest_mixture_of_other_formulas": [{"formula": "Y", "share_of_atoms": 0.75}, {"formula": "La", "share_of_atoms": 0.25}], "energy_above_that_mixture_meV_per_atom": 23}, "structure": {"cell": {"a": 7.38, "c": 26.708}, "sites": [["La", "3a", 0, 0, 0], ["La", "6c", 0, 0, 0.2215], ["Y", "9e", 0.5, 0, 0], ["Y", "18h", 0.1647, 0.8353, 0.5563]], "relaxed_in": "r²SCAN", "before_relaxation": {"source": "a calculated one from the Alexandria database", "space_group": "R-3m", "cell": {"a": 7.304, "c": 26.268}, "sites": [["La", "3a", 0, 0, 0], ["La", "6c", 0, 0, 0.2213], ["Y", "9e", 0.5, 0, 0], ["Y", "18h", 0.1658, 0.8342, 0.5558]]}}, "notes_on_the_results": {"notes": ["Another structure of this formula, one built by analogy with a form of LaTb₃, in space group P6_3/mmc, lies 2 meV per atom above the crystal, which counts as a tie, and has nearly the same volume."]}, "run_times": {"relaxation_and_ground_state": ["The learned potential PET-MAD, first guess at the structure, which DFT may not use (12 atoms): 10 s on 4 vCPUs (AMD EPYC).", "r²SCAN single point, 2 runs (12 atoms): 9 s (128 k-points, light settings) and 35 s (25 k-points, spin-polarised) on 4 vCPUs.", "r²SCAN single point, 78 runs (spin-polarised): from 20 s to 2.8 min (both of those: 12 atoms, 128 k-points, light settings) on 16 vCPUs, summing to 98 min.", "r²SCAN relaxation, 2 runs (12 atoms, 108 k-points, spin-polarised, 5 steps): 52 to 58 s each on 16 vCPUs (Intel Xeon).", "r²SCAN single point with band energies (12 atoms, 245 k-points, bands at 90 k-points, spin-polarised): 2.1 min on 16 vCPUs (AMD EPYC).", "Together these used 27 vCPU-hours."]}}